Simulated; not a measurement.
{"formula": "CaTcO3", "space_group": "Pnma", "property": "infrared spectrum", "method": {"name": "r²SCAN, from the harmonic vibrations at Γ and the Born charges, with those charges from Berry phases, and with the electronic permittivity in HSE06", "program": "dft", "known_error": "In our tests of r²SCAN on 200 measured infrared and Raman lines of 41 crystals, half of the frequencies were within 1.6% and nine in ten within 7%, soft ones worst, but no intensity was compared with a measurement; none of those tests was on a magnet."}, "notes": ["In our tests HSE06's electronic permittivity was 5% below the measured one in MnO, and 7 to 25% below PBEsol+U's in four oxides.", "By symmetry, the optical modes are 7Ag + 5B1g + 7B2g + 5B3g, seen in Raman spectra alone; 9B1u + 7B2u + 9B3u, seen in infrared spectra alone; and 8Au, seen in neither.", "Only a few kinds of bond are examined in naming a mode's motion, so it may also stretch others.", "The lines are at their harmonic, transverse frequencies. Stability away from Γ wasn't calculated. Intensities are areas, averaged over directions and for a mole of the formula as it's written. A relative one has the largest as 100, and is null where symmetry forbids the line. Brackets give the direction of the field that is absorbed. Only the main shares of the kinetic energy are given.", "The remaining notes are on the crystal's structure and ground state.", "r²SCAN can choose the wrong magnetic order, or give one to a crystal that really has none."], "caution": "Some of these results are doubtful; see the notes after them.", "values": {"infrared_active_lines": 25, "strongest_line_cm-1": 542, "its_intensity_km_per_mol": 1356, "total_intensity_km_per_mol": 7459, "highest_polar_longitudinal_frequency_cm-1": 771, "lines": [{"frequency_cm-1": 115, "symmetry": "Au", "relative_intensity": null, "raman_active": false, "kinetic_energy": "Tc 47%, O 27%, Ca 27%"}, {"frequency_cm-1": 138, "symmetry": "B2u (∥ b)", "relative_intensity": 2, "raman_active": false, "kinetic_energy": "Tc 71%, O 27%"}, {"frequency_cm-1": 159, "symmetry": "B3u (∥ a)", "relative_intensity": 0, "raman_active": false, "kinetic_energy": "Ca 60%, Tc 33%"}, {"frequency_cm-1": 165, "symmetry": "B1u (∥ c)", "relative_intensity": 0, "raman_active": false, "kinetic_energy": "Ca 60%, Tc 33%"}, {"frequency_cm-1": 166, "symmetry": "Ag", "relative_intensity": null, "raman_active": true, "kinetic_energy": "O 74%, Ca 26%"}, {"frequency_cm-1": 171, "symmetry": "Au", "relative_intensity": null, "raman_active": false, "kinetic_energy": "Ca 65%, Tc 29%"}, {"frequency_cm-1": 174, "symmetry": "Ag", "relative_intensity": null, "raman_active": true, "kinetic_energy": "Ca 90%"}, {"frequency_cm-1": 176, "symmetry": "B2g", "relative_intensity": null, "raman_active": true, "kinetic_energy": "Ca 90%"}, {"frequency_cm-1": 185, "symmetry": "Au", "relative_intensity": null, "raman_active": false, "kinetic_energy": "Tc 91%"}, {"frequency_cm-1": 186, "symmetry": "B2u (∥ b)", "relative_intensity": 11, "raman_active": false, "kinetic_energy": "Ca 66%, Tc 22%"}, {"frequency_cm-1": 189, "symmetry": "B3g", "relative_intensity": null, "raman_active": true, "kinetic_energy": "Ca 83%, O 17%"}, {"frequency_cm-1": 191, "symmetry": "B1g", "relative_intensity": null, "raman_active": true, "kinetic_energy": "O 90%"}, {"frequency_cm-1": 205, "symmetry": "B1u (∥ c)", "relative_intensity": 6, "raman_active": false, "kinetic_energy": "Ca 65%, Tc 20%, O 15%"}, {"frequency_cm-1": 219, "symmetry": "B3u (∥ a)", "relative_intensity": 6, "raman_active": false, "kinetic_energy": "Ca 52%, Tc 30%, O 18%"}, {"frequency_cm-1": 220, "symmetry": "B2g", "relative_intensity": null, "raman_active": true, "kinetic_energy": "O 75%, Ca 25%"}, {"frequency_cm-1": 230, "symmetry": "B1g", "relative_intensity": null, "raman_active": true, "kinetic_energy": "Ca 65%, O 35%"}, {"frequency_cm-1": 234, "symmetry": "B3u (∥ a)", "relative_intensity": 0, "raman_active": false, "kinetic_energy": "Tc 62%, O 19%, Ca 19%"}, {"frequency_cm-1": 243, "symmetry": "B2g", "relative_intensity": null, "raman_active": true, "kinetic_energy": "Ca 74%, O 26%"}, {"frequency_cm-1": 258, "symmetry": "Ag", "relative_intensity": null, "raman_active": true, "kinetic_energy": "Ca 72%, O 28%"}, {"frequency_cm-1": 273, "symmetry": "Ag", "relative_intensity": null, "raman_active": true, "kinetic_energy": "O 98%"}, {"frequency_cm-1": 273, "symmetry": "Au", "relative_intensity": null, "raman_active": false, "kinetic_energy": "O 83%, Tc 17%"}, {"frequency_cm-1": 289, "symmetry": "B1u (∥ c)", "relative_intensity": 2, "raman_active": false, "kinetic_energy": "Tc 68%, O 19%"}, {"frequency_cm-1": 291, "symmetry": "B3u (∥ a)", "relative_intensity": 3, "raman_active": false, "kinetic_energy": "O 82%"}, {"frequency_cm-1": 292, "symmetry": "B3g", "relative_intensity": null, "raman_active": true, "kinetic_energy": "O 84%, Ca 16%"}, {"frequency_cm-1": 295, "symmetry": "B2u (∥ b)", "relative_intensity": 10, "raman_active": false, "kinetic_energy": "Tc 91%"}, {"frequency_cm-1": 296, "symmetry": "B1u (∥ c)", "relative_intensity": 25, "raman_active": false, "kinetic_energy": "O 70%, Tc 24%"}, {"frequency_cm-1": 304, "symmetry": "Au", "relative_intensity": null, "raman_active": false, "kinetic_energy": "Tc 91%"}, {"frequency_cm-1": 312, "symmetry": "B2u (∥ b)", "relative_intensity": 21, "raman_active": false, "kinetic_energy": "O 54%, Tc 41%"}, {"frequency_cm-1": 314, "symmetry": "B1u (∥ c)", "relative_intensity": 2, "raman_active": false, "kinetic_energy": "O 55%, Tc 34%"}, {"frequency_cm-1": 334, "symmetry": "B3u (∥ a)", "relative_intensity": 17, "raman_active": false, "kinetic_energy": "O 43%, Tc 31%, Ca 26%"}, {"frequency_cm-1": 336, "symmetry": "B2g", "relative_intensity": null, "raman_active": true, "kinetic_energy": "O 93%"}, {"frequency_cm-1": 342, "symmetry": "B3u (∥ a)", "relative_intensity": 47, "raman_active": false, "kinetic_energy": "O 52%, Tc 39%"}, {"frequency_cm-1": 347, "symmetry": "B1g", "relative_intensity": null, "raman_active": true, "kinetic_energy": "O 76%, Ca 24%"}, {"frequency_cm-1": 350, "symmetry": "Ag", "relative_intensity": null, "raman_active": true, "kinetic_energy": "O 91%"}, {"frequency_cm-1": 358, "symmetry": "Au", "relative_intensity": null, "raman_active": false, "kinetic_energy": "O 82%"}, {"frequency_cm-1": 362, "symmetry": "B1u (∥ c)", "relative_intensity": 28, "raman_active": false, "kinetic_energy": "Tc 43%, O 40%, Ca 16%"}, {"frequency_cm-1": 364, "symmetry": "B2u (∥ b)", "relative_intensity": 39, "raman_active": false, "kinetic_energy": "O 83%"}, {"frequency_cm-1": 391, "symmetry": "B1u (∥ c)", "relative_intensity": 32, "raman_active": false, "kinetic_energy": "O 86%"}, {"frequency_cm-1": 410, "symmetry": "B3g", "relative_intensity": null, "raman_active": true, "kinetic_energy": "O 100%"}, {"frequency_cm-1": 417, "symmetry": "B2g", "relative_intensity": null, "raman_active": true, "kinetic_energy": "O 97%"}, {"frequency_cm-1": 419, "symmetry": "B3u (∥ a)", "relative_intensity": 9, "raman_active": false, "kinetic_energy": "O 83%, Tc 16%"}, {"frequency_cm-1": 419, "symmetry": "Ag", "relative_intensity": null, "raman_active": true, "kinetic_energy": "O 100%"}, {"frequency_cm-1": 426, "symmetry": "B1u (∥ c)", "relative_intensity": 4, "raman_active": false, "kinetic_energy": "O 86%"}, {"frequency_cm-1": 444, "symmetry": "B2g", "relative_intensity": null, "raman_active": true, "kinetic_energy": "O 99%"}, {"frequency_cm-1": 478, "symmetry": "B3u (∥ a)", "relative_intensity": 7, "raman_active": false, "kinetic_energy": "O 74%, Tc 24%"}, {"frequency_cm-1": 513, "symmetry": "B2u (∥ b)", "relative_intensity": 0, "raman_active": false, "kinetic_energy": "O 94%", "motion": "stretches Tc–O"}, {"frequency_cm-1": 521, "symmetry": "Au", "relative_intensity": null, "raman_active": false, "kinetic_energy": "O 92%", "motion": "stretches Tc–O"}, {"frequency_cm-1": 528, "symmetry": "B3u (∥ a)", "relative_intensity": 99, "raman_active": false, "kinetic_energy": "O 95%", "motion": "stretches Tc–O"}, {"frequency_cm-1": 533, "symmetry": "Au", "relative_intensity": null, "raman_active": false, "kinetic_energy": "O 94%", "motion": "stretches Tc–O"}, {"frequency_cm-1": 542, "symmetry": "B2u (∥ b)", "relative_intensity": 100, "raman_active": false, "kinetic_energy": "O 95%", "motion": "stretches Tc–O"}, {"frequency_cm-1": 547, "symmetry": "B1u (∥ c)", "relative_intensity": 79, "raman_active": false, "kinetic_energy": "O 96%", "motion": "stretches Tc–O"}, {"frequency_cm-1": 650, "symmetry": "B1g", "relative_intensity": null, "raman_active": true, "kinetic_energy": "O 100%", "motion": "stretches Tc–O"}, {"frequency_cm-1": 656, "symmetry": "Ag", "relative_intensity": null, "raman_active": true, "kinetic_energy": "O 100%", "motion": "stretches Tc–O"}, {"frequency_cm-1": 657, "symmetry": "B3g", "relative_intensity": null, "raman_active": true, "kinetic_energy": "O 100%", "motion": "stretches Tc–O"}, {"frequency_cm-1": 735, "symmetry": "B1g", "relative_intensity": null, "raman_active": true, "kinetic_energy": "O 99%", "motion": "stretches Tc–O"}, {"frequency_cm-1": 736, "symmetry": "B2g", "relative_intensity": null, "raman_active": true, "kinetic_energy": "O 100%", "motion": "stretches Tc–O"}, {"frequency_cm-1": 749, "symmetry": "B3g", "relative_intensity": null, "raman_active": true, "kinetic_energy": "O 100%", "motion": "stretches Tc–O"}]}, "structure": {"cell": {"a": 5.559, "b": 7.723, "c": 5.397}, "sites": [["Ca", "4c", 0.0539, 0.25, 0.4869], ["Tc", "4a", 0, 0, 0], ["O", "4c", 0.4728, 0.25, 0.5925], ["O", "8d", 0.2041, 0.5476, 0.7007]], "relaxed_in": "r²SCAN", "starting_structure": "a measured one from the Crystallography Open Database"}, "ground_state": {"method": "r²SCAN", "program": "dft", "energy_above_hull_meV_per_atom": 0, "magnetic_order": "antiferromagnetic"}, "notes_on_the_results": {"notes": ["The second strongest line, at 528 cm⁻¹, is 99% as strong as the strongest, so a small error could make them change places.", "The Born charges, as means over directions and each element's atoms, are 2.50 for Ca, 5.95 for Tc and −2.82 for O. A line's dipole needn't follow from the mean Born charges, since their principal values run from −5.21 to −1.46 for O.", "The remaining notes are on the crystal's structure and ground state.", "Without a U, the gap in r²SCAN of a compound with moments on an open d shell can be several times too narrow."]}, "run_times": {"this_property": ["r²SCAN finite-difference Γ-point phonons with their ground state (20 atoms, 96 k-points, spin-polarised): 5.2 min on 16 vCPUs (AMD EPYC).", "r²SCAN single point with Berry-phase polarisation, 18 runs (20 atoms, 245 k-points, spin-polarised): 15 to 60 s each on 16 vCPUs, summing to 14 min.", "HSE06 single point (20 atoms, 36 k-points, spin-polarised): 37 s on 16 vCPUs (AMD EPYC).", "HSE06 DFPT permittivity and Born charges with their ground state (20 atoms, 36 k-points, further k-points of its own for the field's response, spin-polarised): 9.5 min on 32 vCPUs (Intel Xeon).", "Together these used 10 vCPU-hours."]}}